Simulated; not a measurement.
{"material": "AlN with Ca on 8.33% of the cation sites and Hf on 8.33% of the cation sites, as a (0001) film at -2% biaxial strain", "series": ["AlN with 4 X on cation sites and 4 Hf on cation sites, in a cell of 48 formula units, as a film at -2% strain: the element X changes", "AlN with 4 Ca on cation sites and 4 X on cation sites, in a cell of 48 formula units, as a film at -2% strain: the element X changes", "AlN with 4 Ca on cation sites and 4 Hf on cation sites, in a cell of 48 formula units, as a film: the strain changes", "AlN with n Ca on cation sites and n Hf on cation sites, in a cell of 48 formula units, as a film at -2% strain: the number n changes"], "method": "Plane-wave PAW DFT in our DFT code, with static nuclei, in a neutral periodic cell of 48 formula units, Al40Ca4Hf4N48. Structures were searched with the learned potential PET-MAD, which also proposed the steps, and relaxed on r²SCAN+rVV10's forces at the k-point (¼, ¼, ¼). Values in r²SCAN, PBEsol and LDA are each relaxed again in that functional, on its own lattice, and HSE06's are single points on the r²SCAN+rVV10 structures. Energies, gaps and charges are taken on four k-points that include Γ, after a search for lower electronic states, which also tries spin in the main method, and in the others if the gap is narrow. A gap is between the last filled and the first empty level there, a defect's included. The smooth cutoff is centred at 570 eV, or 510 eV in HSE06. The film is a bulk cell with no surfaces, whose plane is held at this strain from the same composition's stress-free wurtzite phase (positive is tensile). Its height is free. The cations are in one fixed quasi-random arrangement. Coordinations are Hoppe's effective ones, with their weighted bond lengths. The layered structure is the wurtzite's own cell, relaxed with each column's mean buckling held at zero, so it needn't be a minimum. Two cells' levels are lined up by the mean electrostatic potential at their N atoms. There is no vibrational, surface or interface energy.", "known_errors": ["The checks against measurements give mean differences, for r²SCAN+rVV10 unless another method is named. Our marks were set beforehand. A value's is in brackets, and changes between compositions or stresses have to be within 50% of their size, with 80% going the right way.", "The lattice constant a, against AlScN and GaScN films: 0.8% off on 13 values (mark 1%); the changes are 31% off; 9 of 9 go the right way. This met our marks.", "The ratio c/a, against AlScN, AlBN, GaScN and ZnMgO films: 0.9% off on 20 values (mark 1.5%); the changes are 33% off; 12 of 12 go the right way. This met our marks.", "The HSE06 gap, against AlScN, AlBN, AlYN and ZnMgO films: 12% off on 13 values (mark 10%); the changes are 39% off; 7 of 8 go the right way. This missed our marks.", "The dopant's share past which rock salt is lower than wurtzite, against where it first appears in films: 33% off on 4 values (mark 25%). This missed our marks. It's 49% against 35 to 40% in AlScN, 37% against 58% in ZnMgO, and 19% against 30% in AlCrN.", "Other dopants weren't checked, nor the effects of vacancies or strain.", "VASP's r²SCAN+rVV10 differs by 1% on 7 energies (of 339 meV per formula unit on average).", "In undoped crystals, on 33 energies (of 350 meV per formula unit on average), the differences from the RPA are 3% for r²SCAN+rVV10, 5% for r²SCAN, 9% for PBEsol, 6% for LDA and 4% for HSE06.", "A doped cell's stress-free phases are searched twice, the second time harder. So a lower form may remain.", "Another quasi-random arrangement of the dopants changed 36 energies between phases by 5% on average, and 27 meV per formula unit at most."], "energy_over_the_wurtzite_phase_meV_per_formula_unit": {"layered hexagonal (held flat)": {"r²SCAN+rVV10": 513.7, "r²SCAN": 514.4, "PBEsol": 470.4, "LDA": 480.8, "HSE06": 509.2, "methods_agree_on_the_sign": "yes"}}, "lowest_of_these": {"r²SCAN+rVV10": "wurtzite", "r²SCAN": "wurtzite", "PBEsol": "wurtzite", "LDA": "wurtzite", "HSE06": "wurtzite"}, "changes": {"from": "AlN with Ca on 8.33% of the cation sites and Hf on 8.33% of the cation sites, as a (0001) film at 0% biaxial strain", "the layered hexagonal (held flat) phase's energy over the wurtzite phase's, in meV per formula unit": {"r²SCAN+rVV10": 149.3, "r²SCAN": 144.7, "PBEsol": 148.4, "LDA": 155.3, "HSE06": 146.2, "methods_agree_on_the_sign": "yes"}, "the wurtzite phase's gap, in eV": {"r²SCAN+rVV10": -0.05, "r²SCAN": -0.05, "PBEsol": -0.05, "LDA": -0.05, "HSE06": -0.05, "methods_agree_on_the_sign": "yes"}, "the wurtzite phase's last filled and first empty levels, in eV": {"HSE06": [-0.05, -0.1]}}, "phases": {"wurtzite": {"search": "PET-MAD relaxed 17 starts, of which 17 kept this phase, and r²SCAN+rVV10 refined 1.", "r²SCAN+rVV10": {"a_A": 3.139, "c_A": 5.122, "c_over_a": 1.632, "mean_u": 0.3796, "least_and_most_buckling_of_a_column_A": [0.3, 0.72], "volume_per_cation_site_A3": 21.85, "by_element": {"Al": {"coordination": 3.9, "bond_A": 1.884, "bader_charge_e": 2.5}, "Ca": {"coordination": 4.0, "bond_A": 2.229, "bader_charge_e": 1.42}, "Hf": {"coordination": 4.1, "bond_A": 2.036, "bader_charge_e": 2.32}, "N": {"coordination": 3.7, "bond_A": 1.9, "bader_charge_e": -2.39}}, "mean_stress_in_the_plane_GPa": -8.1}, "r²SCAN": {"a_A": 3.143, "c_A": 5.13}, "PBEsol": {"a_A": 3.146, "c_A": 5.128}, "LDA": {"a_A": 3.122, "c_A": 5.085}, "gap_eV": {"r²SCAN+rVV10": 2.84, "r²SCAN": 2.86, "PBEsol": 2.43, "LDA": 2.41, "HSE06": 3.65}}, "layered hexagonal (held flat)": {"r²SCAN+rVV10": {"a_A": 3.139, "c_A": 4.702, "c_over_a": 1.498, "mean_u": 0.5, "least_and_most_buckling_of_a_column_A": [0.0, 0.0], "volume_per_cation_site_A3": 20.06, "by_element": {"Al": {"coordination": 3.2, "bond_A": 1.795, "bader_charge_e": 2.51}, "Ca": {"coordination": 4.2, "bond_A": 2.145, "bader_charge_e": 1.35}, "Hf": {"coordination": 4.1, "bond_A": 2.01, "bader_charge_e": 2.34}, "N": {"coordination": 3.1, "bond_A": 1.815, "bader_charge_e": -2.4}}, "mean_stress_in_the_plane_GPa": -39.6}, "r²SCAN": {"a_A": 3.143, "c_A": 4.743}, "PBEsol": {"a_A": 3.146, "c_A": 4.657}, "LDA": {"a_A": 3.122, "c_A": 4.599}, "gap_eV": {"r²SCAN+rVV10": 2.43, "r²SCAN": 2.52, "PBEsol": 1.9, "LDA": 1.82, "HSE06": 3.15}, "last_filled_and_first_empty_levels'_shifts_from_the_wurtzite_phase_eV": {"HSE06": [0.78, 0.28]}}}, "r²SCAN+rVV10_structure_of_the_wurtzite_phase": {"cell_A": [[9.417, 0.0, 0.0], [0.0, 10.873, 0.0], [0.0, 0.0, 10.245]], "fractional_positions": {"Al": "0.0003 0.9994 0.9977; 0.1640 0.2468 0.9952; 0.0006 0.1621 0.2478; 0.1609 0.4060 0.2500; 0.9974 0.9984 0.5005; 0.1593 0.2509 0.4991; 0.9969 0.1651 0.7478; 0.1621 0.4090 0.7480; 0.0070 0.5025 0.9930; 0.1572 0.7557 0.0043; 0.0009 0.6720 0.2551; 0.1603 0.9260 0.2501; 0.9947 0.5019 0.5095; 0.1572 0.7572 0.5012; 0.9986 0.6683 0.7483; 0.1584 0.9179 0.7537; 0.3302 0.9974 0.9941; 0.5005 0.2532 0.0039; 0.3309 0.1723 0.2435; 0.5053 0.4034 0.2473; 0.5038 0.2466 0.4939; 0.3313 0.1577 0.7521; 0.3281 0.4910 0.0165; 0.5001 0.7507 0.9999; 0.5039 0.9292 0.2566; 0.5065 0.7551 0.5070; 0.4985 0.9150 0.7511; 0.8317 0.2529 0.9892; 0.6687 0.1600 0.2557; 0.6717 0.9965 0.5027; 0.8343 0.2460 0.5043; 0.6649 0.1644 0.7410; 0.8372 0.4178 0.7524; 0.6662 0.5016 0.9966; 0.8415 0.7508 0.9921; 0.8385 0.9230 0.2563; 0.6756 0.5002 0.5111; 0.8378 0.7523 0.5086; 0.6739 0.6711 0.7488; 0.8396 0.9152 0.7479", "Ca": "0.3334 0.0117 0.5002; 0.5029 0.4007 0.7562; 0.3293 0.6672 0.7656; 0.6669 0.0054 0.9911", "Hf": "0.3275 0.6723 0.2297; 0.3306 0.4915 0.4819; 0.8410 0.4132 0.2486; 0.6718 0.6756 0.2530", "N": "0.9975 0.0036 0.1848; 0.1594 0.2480 0.1811; 0.9972 0.1647 0.4358; 0.1385 0.4121 0.4313; 0.9983 0.0044 0.6860; 0.1633 0.2441 0.6882; 0.9970 0.1665 0.9354; 0.1687 0.4139 0.9385; 0.0143 0.5091 0.1821; 0.1486 0.7633 0.1890; 0.9957 0.6624 0.4394; 0.1437 0.9105 0.4277; 0.0015 0.4992 0.6943; 0.1433 0.7619 0.6811; 0.0048 0.6642 0.9362; 0.1632 0.9165 0.9436; 0.3323 0.0034 0.1923; 0.5069 0.2415 0.1891; 0.3289 0.2069 0.4204; 0.5256 0.4131 0.4348; 0.3266 0.9931 0.7160; 0.4937 0.2152 0.6690; 0.3344 0.1691 0.9425; 0.4959 0.4221 0.9751; 0.3319 0.4820 0.2110; 0.5049 0.7684 0.1849; 0.3332 0.6791 0.4381; 0.5219 0.9074 0.4344; 0.3118 0.4848 0.6695; 0.5210 0.7568 0.6846; 0.3270 0.6609 0.9985; 0.4771 0.9011 0.9322; 0.6728 0.9995 0.2094; 0.8328 0.2396 0.1812; 0.6723 0.1648 0.4405; 0.8351 0.4143 0.4475; 0.6718 0.9971 0.6946; 0.8341 0.2524 0.6883; 0.6622 0.2003 0.9197; 0.8379 0.4222 0.9451; 0.6627 0.4992 0.1866; 0.8464 0.7578 0.1839; 0.6726 0.6642 0.4495; 0.8358 0.9136 0.4432; 0.6886 0.5102 0.6899; 0.8370 0.7506 0.6909; 0.6683 0.6680 0.9441; 0.8579 0.9054 0.9280"}}, "run_times": ["one phase's search with PET-MAD, and its r²SCAN+rVV10 relaxations in our DFT code, 2 runs (96 atoms): 186 to 216 s each on 8 vCPUs (AMD EPYC).", "one phase's r²SCAN+rVV10 relaxations in our DFT code as a clamped film, with starts and steps from PET-MAD (96 atoms): 126 s on 8 vCPUs (AMD EPYC).", "one route's r²SCAN+rVV10 relaxations and elastic bands in our DFT code, with starts and steps from PET-MAD (96 atoms): 701 s on 8 vCPUs (AMD EPYC 9755).", "r²SCAN+rVV10 single points in our DFT code, with a search for lower electronic states and Bader charges (96 atoms): 574 s on 8 vCPUs (AMD EPYC 9755).", "the phases, bands and saddle relaxed again in r²SCAN, in our DFT code, with steps from PET-MAD (96 atoms): 637 s on 8 vCPUs (AMD EPYC 9755).", "r²SCAN single points in our DFT code, with a search for lower electronic states (96 atoms): 188 s on 8 vCPUs (AMD EPYC 9755).", "the phases, bands and saddle relaxed again in PBEsol, in our DFT code, with steps from PET-MAD (96 atoms): 614 s on 8 vCPUs (AMD EPYC 9755).", "PBEsol single points in our DFT code, with a search for lower electronic states (96 atoms): 75 s on 8 vCPUs (AMD EPYC 9755).", "the phases, bands and saddle relaxed again in LDA, in our DFT code, with steps from PET-MAD (96 atoms): 424 s on 8 vCPUs (AMD EPYC 9755).", "LDA single points in our DFT code, with a search for lower electronic states (96 atoms): 47 s on 8 vCPUs (AMD EPYC 9755).", "HSE06 single points in our DFT code, with a search for lower electronic states (96 atoms): 26 s on one H100."]}